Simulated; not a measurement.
{"material": "amorphous Al₀.₇Nd₀.₃O₁.₅ on monolayer WS₂", "family": "amorphous insulators on monolayer channels", "design": {"channel": "WS2", "host": "Al", "guest": "Nd", "share": 0.3, "nitrogen": 0}, "what": "one periodic stack of amorphous Al₀.₇Nd₀.₃O₁.₅ and monolayer WS₂, with two interfaces", "formula": "Al35Nd15W12H8O79S24", "method": "A stack is periodic, with one perfect trigonal prismatic sheet of 12 formula units between the two faces of a film of the insulator. The film was melted and quenched alone by the learned potential PET-MAD, with every mass set to 25 u, and four hydrogens on each face, which extra anions balance (two H₂O in an oxide). Restraints kept it within 21 Å, the anions apart, and each hydrogen on an anion near its face. That potential, with D3's dispersion, laid the sheet on the film and set the stack's height. Then r²SCAN+rVV10 relaxed its atoms for up to about eight steps at Γ, and r²SCAN at one other k-point lined up the sheet and the film's middle by the potentials at their atoms. The insulator's edges are medians over 6 cells of the glass alone, which PET-MAD quenched and r²SCAN relaxed. They are from PBE0 with 1/ε∞ of exact exchange, in one snapshot of PET-MAD's zero-point and 300 K vibrations. The sheet is cut from the 2H crystal, as r²SCAN+rVV10 relaxes that. Its edges are the free sheet's in HSE06, each moved as spin–orbit coupling moves r²SCAN's. The code is our DFT code, but for the crystal, the spin–orbit shifts and the glass's ε∞, which are VASP's.", "check_against_measurements": {"summary": "This method failed its check, against 20 barriers for holes by photoemission on MoS₂ and WS₂ of one or more layers. A change of insulator was 1.31 eV off (root mean square), where 0.5 was allowed and predicting no change gives 1.28. The values were 1.0 eV off, and the worst, one each of TiO₂ and ZnO, 2.5 eV. Three changes of channel on silica were 0.95 eV off, against 0.57. Six conduction edges by internal photoemission were from 0.4 eV too low to 1.4 eV too high. These figures are from before hydrogen was tethered to the anions in the melt. The channel's gap, which the barrier for electrons subtracts, is unchecked, as are the density, the permittivity and the bonds.", "properties": {}}, "known_limit": "Where our DFT code holds a lanthanide's 4f shell in the core, it uses pslibrary's PAW files with an added f projector. That projector was set by agreement with VASP, so a repeat in VASP isn't wholly independent.", "caveats": ["The barriers rest on the dipoles of the film's faces, which the potential and the assumed amount of hydrogen set, and the standard errors leave that out. The potential feels no long-range field, and nothing keeps a film unpolarised. So a stack's barriers are for the film's middle, between faces whose own can differ by 2 eV. An insulator that is grown on a sheet may meet it quite differently, and its screening of the sheet's gap isn't included.", "A stack has a gap if r²SCAN gives it over 0.3 eV at its one k-point. The others are averaged in, and the mean is unsound if they are the majority.", "The learned potential treated Nd as La. DFT has Nd with its 4f shell in the core, so the edges leave out any 4f levels.", "By our own rule, a cell is partly crystallised if its cations' strongest Bragg peak is over half a perfect crystal's. Glassy ones have 0.15 to 0.4 of it, and some lie between.", "The hybrid's gaps of these glasses can miss those of real films by about 2 eV either way. Silica's is 9.9 eV against a measured 8.9 (Afanas'ev and Stesmans, 2000).", "The quick quench leaves defects in some films, such as molecules of water, or silicon with under four anions."], "against_photoemission": "This very pair wasn't compared. In the check's Al₂O₃ on monolayer WS₂, the barrier for holes is 0.32 eV above one group's measured value. This design may miss by another amount.", "this_stack": {"electron_barrier_ev": 2.639, "hole_barrier_ev": 1.604, "r2scan_gap_at_one_k_point_ev": 2.348}, "mean_of_all_stacks": {"electron_barrier_ev": 2.487, "hole_barrier_ev": 1.757, "percent_with_a_gap": 100.0}, "partly_crystallised": false, "strongest_bragg_peak_of_the_cations": 0.167, "closest_pair_across_without_hydrogen": {"atoms": "S–O", "angstrom": 2.79}, "hydrogens_on_no_anion": 0, "oxygens_with_two_or_more_hydrogens": 0, "quench_ps": 15.0, "structure_from_learned_potential": {"lattice_angstrom": [[10.97, 0.0, 0.0], [-5.485, 9.5, 0.0], [0.0, 0.0, 26.36]], "sites_fractional": [["W", 0.1672, 0.6707, 0.0665], ["S", 0.8347, 0.3385, 0.0068], ["S", 0.8355, 0.3391, 0.1255], ["W", 0.3363, 0.0058, 0.0672], ["S", 0.0017, 0.672, 0.0069], ["S", 0.0011, 0.6725, 0.1258], ["W", 0.1683, 0.1729, 0.0658], ["S", 0.8338, 0.8375, 0.0076], ["S", 0.8337, 0.838, 0.1244], ["W", 0.3343, 0.5055, 0.0649], ["S", 0.0019, 0.1719, 0.0063], ["S", 0.0019, 0.1725, 0.1251], ["W", 0.5022, 0.8387, 0.0663], ["S", 0.1671, 0.5054, 0.0063], ["S", 0.169, 0.5044, 0.1252], ["W", 0.5019, 0.3394, 0.066], ["S", 0.1715, 0.0062, 0.0078], ["S", 0.1691, 0.007, 0.1251], ["W", 0.6671, 0.6702, 0.0658], ["S", 0.335, 0.338, 0.0056], ["S", 0.3352, 0.3405, 0.1242], ["W", 0.8354, 0.0064, 0.0658], ["S", 0.5021, 0.6732, 0.0062], ["S", 0.5014, 0.6708, 0.1246], ["W", 0.6689, 0.172, 0.0664], ["S", 0.3343, 0.8385, 0.008], ["S", 0.3351, 0.8377, 0.1262], ["W", 0.8354, 0.5053, 0.0662], ["S", 0.5017, 0.172, 0.0081], ["S", 0.5027, 0.174, 0.1258], ["W", 0.0024, 0.8383, 0.0662], ["S", 0.6687, 0.5048, 0.0066], ["S", 0.6685, 0.5053, 0.1252], ["W", 0.0017, 0.3384, 0.0658], ["S", 0.6676, 0.0051, 0.0064], ["S", 0.6691, 0.0055, 0.1253], ["Nd", 0.8347, 0.0306, 0.3181], ["Nd", 0.2816, 0.162, 0.8751], ["Al", 0.5059, 0.095, 0.4432], ["Al", 0.087, 0.6959, 0.5873], ["O", 0.2562, 0.2173, 0.5947], ["O", 0.206, 0.9675, 0.7666], ["O", 0.4107, 0.9695, 0.3153], ["Al", 0.2361, 0.6628, 0.7509], ["O", 0.9666, 0.583, 0.6388], ["Nd", 0.2159, 0.7508, 0.2826], ["O", 0.5159, 0.5246, 0.5885], ["Al", 0.9124, 0.4384, 0.3034], ["Al", 0.8208, 0.6369, 0.7877], ["O", 0.1471, 0.4509, 0.642], ["Al", 0.2594, 0.1243, 0.4446], ["O", 0.5289, 0.6456, 0.6845], ["Nd", 0.6915, 0.6999, 0.3981], ["O", 0.5145, 0.1476, 0.8913], ["Al", 0.0407, 0.2399, 0.8159], ["O", 0.6359, 0.2857, 0.5577], ["O", 0.5358, 0.1746, 0.3815], ["Nd", 0.1576, 0.7298, 0.4386], ["O", 0.3032, 0.2503, 0.2289], ["O", 0.337, 0.5933, 0.7766], ["O", 0.0109, 0.9787, 0.9134], ["O", 0.1019, 0.6212, 0.5307], ["O", 0.7266, 0.0946, 0.7523], ["O", 0.9323, 0.4386, 0.4246], ["O", 0.1125, 0.7812, 0.3545], ["Al", 0.0154, 0.4675, 0.6702], ["Al", 0.4576, 0.8964, 0.3663], ["O", 0.6428, 0.4545, 0.415], ["O", 0.0648, 0.5327, 0.7313], ["O", 0.02, 0.8022, 0.5691], ["O", 0.3261, 0.6359, 0.8829], ["O", 0.5209, 0.1543, 0.7311], ["O", 0.7233, 0.8704, 0.2431], ["Al", 0.9571, 0.8823, 0.6106], ["O", 0.7296, 0.8636, 0.4596], ["Al", 0.0016, 0.5166, 0.795], ["O", 0.4221, 0.7177, 0.2414], ["O", 0.3241, 0.452, 0.3029], ["Nd", 0.4749, 0.4644, 0.7405], ["O", 0.7527, 0.8682, 0.8389], ["O", 0.2576, 0.768, 0.6134], ["O", 0.8843, 0.2765, 0.3304], ["Al", 0.9533, 0.3067, 0.3951], ["O", 0.1988, 0.5283, 0.4567], ["Nd", 0.0313, 0.2293, 0.5915], ["O", 0.6525, 0.6135, 0.7907], ["O", 0.658, 0.1092, 0.4748], ["Al", 0.7238, 0.0123, 0.4381], ["O", 0.9243, 0.9035, 0.3556], ["Nd", 0.5685, 0.8628, 0.7451], ["Al", 0.5768, 0.7016, 0.2547], ["O", 0.1361, 0.951, 0.462], ["O", 0.2305, 0.3357, 0.8405], ["O", 0.9982, 0.9897, 0.2215], ["Nd", 0.643, 0.1987, 0.809], ["O", 0.2036, 0.4214, 0.5458], ["Al", 0.9273, 0.9212, 0.8557], ["O", 0.9265, 0.3166, 0.5249], ["O", 0.9156, 0.536, 0.2499], ["O", 0.5815, 0.703, 0.3222], ["O", 0.4774, 0.2973, 0.3117], ["O", 0.809, 0.7289, 0.6361], ["O", 0.8334, 0.4858, 0.803], ["O", 0.5544, 0.9626, 0.6577], ["Al", 0.0967, 0.9342, 0.3501], ["Nd", 0.9301, 0.8706, 0.4964], ["Al", 0.2624, 0.4238, 0.4294], ["O", 0.6182, 0.8021, 0.596], ["O", 0.8694, 0.2983, 0.674], ["Nd", 0.4072, 0.8614, 0.8887], ["O", 0.2947, 0.205, 0.7066], ["Al", 0.8263, 0.5093, 0.4117], ["Al", 0.4066, 0.6002, 0.3439], ["O", 0.5568, 0.5404, 0.2384], ["Al", 0.3593, 0.1288, 0.751], ["O", 0.7893, 0.4586, 0.3434], ["O", 0.0484, 0.0731, 0.8231], ["O", 0.955, 0.7899, 0.8246], ["O", 0.5063, 0.9439, 0.8149], ["Al", 0.7399, 0.2164, 0.5333], ["O", 0.8331, 0.0208, 0.6704], ["O", 0.1488, 0.6938, 0.8041], ["Al", 0.8667, 0.1647, 0.7117], ["O", 0.3965, 0.9161, 0.4263], ["Al", 0.2557, 0.5082, 0.8371], ["O", 0.3713, 0.055, 0.6403], ["Al", 0.1376, 0.3667, 0.3124], ["O", 0.8881, 0.137, 0.4164], ["Al", 0.3755, 0.1077, 0.3304], ["Al", 0.1415, 0.8463, 0.817], ["O", 0.8964, 0.6772, 0.4374], ["Al", 0.2566, 0.1201, 0.6462], ["O", 0.42, 0.2378, 0.8051], ["Al", 0.1498, 0.1176, 0.2533], ["Al", 0.6267, 0.6667, 0.628], ["O", 0.0834, 0.9793, 0.6558], ["O", 0.6339, 0.9496, 0.3786], ["O", 0.673, 0.4595, 0.6835], ["Nd", 0.626, 0.2323, 0.6499], ["O", 0.9286, 0.9897, 0.5698], ["O", 0.0163, 0.2061, 0.7475], ["O", 0.8665, 0.1746, 0.845], ["O", 0.7477, 0.1183, 0.5847], ["O", 0.1323, 0.3586, 0.3798], ["O", 0.2496, 0.0861, 0.379], ["O", 0.4139, 0.1568, 0.4766], ["O", 0.1985, 0.012, 0.2914], ["Nd", 0.0083, 0.9803, 0.7363], ["O", 0.9045, 0.7093, 0.7293], ["O", 0.0675, 0.4222, 0.8243], ["Nd", 0.3442, 0.6035, 0.5977], ["O", 0.0669, 0.1951, 0.2885], ["Al", 0.606, 0.348, 0.3604], ["O", 0.3414, 0.7164, 0.3504], ["Al", 0.6951, 0.9694, 0.6216], ["Al", 0.8368, 0.6094, 0.6739], ["O", 0.3359, 0.805, 0.7136], ["O", 0.0976, 0.5027, 0.2981], ["Al", 0.0909, 0.4636, 0.5106], ["Nd", 0.4406, 0.3301, 0.5384], ["O", 0.2363, 0.9284, 0.8706], ["O", 0.4293, 0.5445, 0.4033], ["O", 0.2639, 0.2825, 0.4606], ["Al", 0.4226, 0.3881, 0.2653], ["Al", 0.3707, 0.8995, 0.6558], ["H", 0.3928, 0.6857, 0.207], ["H", 0.8106, 0.8947, 0.2253], ["H", 0.0081, 0.9274, 0.1986], ["H", 0.8347, 0.546, 0.2433], ["H", 0.9881, 0.9178, 0.9422], ["H", 0.5668, 0.1923, 0.9217], ["H", 0.6992, 0.768, 0.8294], ["H", 0.8086, 0.0735, 0.8426]]}, "structure_after_r2scan": {"lattice_angstrom": [[10.97, 0.0, 0.0], [-5.485, 9.5, 0.0], [0.0, 0.0, 26.36]], "sites_fractional": [["W", 0.1693, 0.7158, 0.0684], ["S", 0.8364, 0.3824, 0.0093], ["S", 0.8367, 0.3834, 0.1285], ["W", 0.3371, 0.0506, 0.0686], ["S", 0.0025, 0.716, 0.0089], ["S", 0.0032, 0.7173, 0.128], ["W", 0.1705, 0.2172, 0.0688], ["S", 0.8337, 0.8828, 0.01], ["S", 0.8352, 0.8814, 0.1277], ["W", 0.3361, 0.5498, 0.0681], ["S", 0.0028, 0.2157, 0.0093], ["S", 0.0037, 0.2161, 0.1288], ["W", 0.5037, 0.883, 0.0689], ["S", 0.1686, 0.5487, 0.0088], ["S", 0.1701, 0.5501, 0.1283], ["W", 0.5032, 0.384, 0.0693], ["S", 0.1711, 0.0513, 0.0088], ["S", 0.1709, 0.0501, 0.1275], ["W", 0.6689, 0.7152, 0.0686], ["S", 0.3369, 0.383, 0.0088], ["S", 0.3364, 0.3846, 0.1283], ["W", 0.8361, 0.0497, 0.0692], ["S", 0.5032, 0.7168, 0.0087], ["S", 0.503, 0.7156, 0.1279], ["W", 0.6699, 0.2166, 0.0691], ["S", 0.3371, 0.8833, 0.0092], ["S", 0.3359, 0.8826, 0.1281], ["W", 0.8362, 0.5495, 0.0686], ["S", 0.504, 0.2183, 0.0101], ["S", 0.5028, 0.2166, 0.1288], ["W", 0.0029, 0.8837, 0.0682], ["S", 0.6695, 0.5491, 0.009], ["S", 0.6706, 0.5498, 0.1285], ["W", 0.0032, 0.3826, 0.0689], ["S", 0.6699, 0.0501, 0.0093], ["S", 0.6695, 0.0496, 0.1287], ["Nd", 0.8356, 0.0257, 0.3231], ["Nd", 0.2872, 0.1518, 0.8636], ["Al", 0.505, 0.0846, 0.4431], ["Al", 0.0929, 0.6881, 0.5854], ["O", 0.2508, 0.2087, 0.5948], ["O", 0.2026, 0.9644, 0.7657], ["O", 0.4101, 0.9549, 0.3177], ["Al", 0.2391, 0.6471, 0.7471], ["O", 0.9759, 0.5713, 0.6364], ["Nd", 0.2159, 0.7404, 0.2869], ["O", 0.5321, 0.52, 0.5744], ["Al", 0.9245, 0.4401, 0.3032], ["Al", 0.8171, 0.6147, 0.7836], ["O", 0.1575, 0.4347, 0.6442], ["Al", 0.255, 0.1135, 0.4449], ["O", 0.5079, 0.5983, 0.6714], ["Nd", 0.6857, 0.6939, 0.4018], ["O", 0.5018, 0.1401, 0.892], ["Al", 0.0435, 0.2277, 0.8163], ["O", 0.6275, 0.2626, 0.5609], ["O", 0.5374, 0.1669, 0.3814], ["Nd", 0.1559, 0.719, 0.439], ["O", 0.2953, 0.2368, 0.2287], ["O", 0.3374, 0.5754, 0.7736], ["O", 0.9524, 0.9139, 0.9141], ["O", 0.0843, 0.614, 0.526], ["O", 0.7451, 0.1251, 0.7525], ["O", 0.9372, 0.4436, 0.4199], ["O", 0.1051, 0.766, 0.3573], ["Al", 0.0229, 0.4544, 0.6676], ["Al", 0.4556, 0.8796, 0.3687], ["O", 0.6447, 0.4543, 0.4093], ["O", 0.0652, 0.5147, 0.7296], ["O", 0.0368, 0.8072, 0.5739], ["O", 0.3307, 0.6331, 0.88], ["O", 0.5102, 0.0985, 0.7322], ["O", 0.7175, 0.8654, 0.2487], ["Al", 0.9614, 0.8772, 0.6141], ["O", 0.7456, 0.8634, 0.463], ["Al", 0.0046, 0.5021, 0.7932], ["O", 0.412, 0.7024, 0.2453], ["O", 0.3227, 0.4366, 0.3049], ["Nd", 0.4632, 0.4538, 0.7372], ["O", 0.7706, 0.8667, 0.8094], ["O", 0.2665, 0.7496, 0.6081], ["O", 0.8935, 0.2748, 0.3285], ["Al", 0.9557, 0.3056, 0.3944], ["O", 0.1947, 0.5221, 0.4568], ["Nd", 0.0317, 0.2255, 0.5893], ["O", 0.6502, 0.5913, 0.7868], ["O", 0.6558, 0.0966, 0.4759], ["Al", 0.7274, 0.0035, 0.4402], ["O", 0.9195, 0.892, 0.3553], ["Nd", 0.5728, 0.9012, 0.7426], ["Al", 0.5719, 0.693, 0.2581], ["O", 0.1302, 0.9418, 0.4628], ["O", 0.2363, 0.3262, 0.8394], ["O", 0.9944, 0.9719, 0.2228], ["Nd", 0.6415, 0.1985, 0.8094], ["O", 0.1974, 0.4172, 0.5452], ["Al", 0.917, 0.9013, 0.8503], ["O", 0.9222, 0.3077, 0.5241], ["O", 0.9502, 0.5701, 0.2562], ["O", 0.5773, 0.6856, 0.3249], ["O", 0.4747, 0.282, 0.3098], ["O", 0.8108, 0.7122, 0.6341], ["O", 0.8344, 0.4675, 0.8017], ["O", 0.5559, 0.9537, 0.6542], ["Al", 0.0915, 0.9201, 0.352], ["Nd", 0.9294, 0.8479, 0.5013], ["Al", 0.2614, 0.4163, 0.4326], ["O", 0.6184, 0.7888, 0.5954], ["O", 0.8815, 0.2817, 0.667], ["Nd", 0.3951, 0.8561, 0.8873], ["O", 0.328, 0.2126, 0.7024], ["Al", 0.8281, 0.5114, 0.4072], ["Al", 0.4021, 0.5847, 0.3465], ["O", 0.5454, 0.5315, 0.2373], ["Al", 0.3638, 0.1131, 0.7462], ["O", 0.7897, 0.4492, 0.3391], ["O", 0.052, 0.0599, 0.8259], ["O", 0.9512, 0.7726, 0.8199], ["O", 0.5219, 0.951, 0.8201], ["Al", 0.7368, 0.2019, 0.5344], ["O", 0.8176, 0.9954, 0.6778], ["O", 0.1515, 0.683, 0.8], ["Al", 0.8787, 0.1603, 0.7114], ["O", 0.3927, 0.9051, 0.4272], ["Al", 0.261, 0.5, 0.8358], ["O", 0.367, 0.0401, 0.638], ["Al", 0.1358, 0.3518, 0.3135], ["O", 0.8819, 0.1326, 0.4132], ["Al", 0.3747, 0.0939, 0.3317], ["Al", 0.1368, 0.8316, 0.8125], ["O", 0.8886, 0.6722, 0.4379], ["Al", 0.2577, 0.1131, 0.6459], ["O", 0.4356, 0.2305, 0.7987], ["Al", 0.1459, 0.1009, 0.2554], ["Al", 0.6303, 0.648, 0.6201], ["O", 0.0824, 0.9801, 0.6606], ["O", 0.6314, 0.9279, 0.382], ["O", 0.6833, 0.4329, 0.6807], ["Nd", 0.6303, 0.2116, 0.6493], ["O", 0.9241, 0.9788, 0.5737], ["O", 0.022, 0.1876, 0.7481], ["O", 0.871, 0.1628, 0.8462], ["O", 0.7538, 0.1077, 0.5855], ["O", 0.1339, 0.3513, 0.3811], ["O", 0.247, 0.0738, 0.3793], ["O", 0.4122, 0.1465, 0.4754], ["O", 0.1953, 0.9938, 0.2922], ["Nd", 0.9867, 0.9519, 0.7389], ["O", 0.9041, 0.691, 0.7262], ["O", 0.0725, 0.4114, 0.8239], ["Nd", 0.3515, 0.584, 0.5992], ["O", 0.0644, 0.1786, 0.2908], ["Al", 0.6069, 0.3389, 0.3577], ["O", 0.3364, 0.701, 0.3535], ["Al", 0.7009, 0.955, 0.6209], ["Al", 0.8396, 0.5903, 0.6706], ["O", 0.335, 0.7918, 0.71], ["O", 0.1062, 0.4925, 0.2953], ["Al", 0.0853, 0.4586, 0.5103], ["Nd", 0.4352, 0.3054, 0.5394], ["O", 0.2247, 0.9114, 0.868], ["O", 0.4284, 0.5374, 0.407], ["O", 0.2618, 0.2723, 0.4627], ["Al", 0.4177, 0.3748, 0.2653], ["Al", 0.3705, 0.885, 0.6511], ["H", 0.3548, 0.6208, 0.2245], ["H", 0.8038, 0.8893, 0.2301], ["H", 0.9983, 0.89, 0.2126], ["H", 0.8749, 0.591, 0.2537], ["H", 0.9759, 0.8483, 0.9289], ["H", 0.5518, 0.1908, 0.9219], ["H", 0.7088, 0.7624, 0.8045], ["H", 0.8066, 0.0679, 0.8354]]}, "definitions": "The barrier for holes is the channel's valence edge less the insulator's, and that for electrons is the insulator's conduction edge less the channel's. By our own rule, the glass's valence edge passes over one filled level for every 20 anions, which in oxides usually puts it 0.2 to 0.7 eV under the highest, and with nitrogen can put it further. Its conduction edge passes over up to as many empty levels that are spread over fewer than ten atoms.", "run_times": ["r²SCAN and HSE06 on the channel in our DFT code, 2 runs (3 to 12 atoms): 22 to 28 s each on 16 vCPUs (AMD EPYC, Intel Xeon).", "melt, quench and vibrations of the glass with PET-MAD, 6 runs (115 atoms): 969 to 2,540 s each on 4 vCPUs (AMD EPYC, Intel Xeon).", "r²SCAN relaxation of the glass in our DFT code, 6 runs (115 atoms): 91 to 423 s each on 16 vCPUs (AMD EPYC, Intel Xeon).", "levels of the glass in our DFT code, once with HSE06 and twice with dielectric-dependent PBE0, 6 runs (115 atoms): 174 to 506 s each on 16 vCPUs (AMD EPYC, Intel Xeon).", "melt and quench of the film with PET-MAD, 16 runs (137 atoms): 819 to 2,213 s each on 4 vCPUs (AMD EPYC, Intel Xeon).", "relaxation of the sheet on the film with PET-MAD and D3, 16 runs (173 atoms): 257 to 993 s each on 4 vCPUs (AMD EPYC, Intel Xeon).", "r²SCAN+rVV10 relaxation of the stack in our DFT code, 16 runs (173 atoms): 75 to 126 s each on 16 vCPUs (AMD EPYC, Intel Xeon)."]}